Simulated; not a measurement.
{"formula": "HgCdO2", "space_group": "C2/m", "property": "dielectric response", "method": {"name": "r²SCAN perturbation theory, at 0 K", "program": "dft", "known_error": "In our tests against measurements, in r²SCAN, electronic permittivities of main-group and closed-shell compounds were typically 4% too high (65 crystals), and static ones under 20 were 4% off (85, mostly measured at room temperature)."}, "notes": ["In our tests on crystals that have gaps under 1.5 eV and no Pb or Bi, the electronic permittivity was up to 40% off.", "The indices and the reflectance, at normal incidence, hold well below the gap and above the vibrations, and the polarisability is by Clausius and Mossotti's relation. A single permittivity is a mean over directions, and the single index and the reflectance follow from the mean electronic permittivity. The principal indices are listed lowest first, and the birefringence is their spread.", "Tensors have x along a and y in the plane of a and b, and a Born tensor is that of the atom at its site's listed position, with a row for each direction of the field.", "The listed frequencies are harmonic, at Γ and transverse, with each degenerate set given once. Stability away from Γ wasn't calculated.", "The values leave out spin–orbit coupling.", "The remaining notes are on the crystal's structure and ground state.", "The gap of an oxide of Zn, Cd, In or tetravalent Sn in r²SCAN is often half the real one."], "structure": {"cell": {"a": 6.043, "b": 3.476, "c": 6.297, "beta": 101.27}, "sites": [["Hg", "2a", 0, 0, 0], ["Cd", "2d", 0, 0.5, 0.5], ["O", "4i", 0.129, 0, 0.3139]], "relaxed_in": "r²SCAN", "starting_structure": "a calculated one from the Materials Project"}, "values": {"static_permittivity": 8.65, "electronic_permittivity": 5.13, "ionic_permittivity": 3.52, "refractive_index": 2.27, "principal_refractive_indices": [2.135, 2.147, 2.496], "birefringence": 0.362, "reflectance_below_the_gap": 0.15, "electronic_polarisability_Å3_per_formula_unit": 8.97, "static_permittivity_tensor": [[7.62, 0, 0.48], [0, 7.62, 0], [0.48, 0, 10.7]], "electronic_permittivity_tensor": [[4.65, 0, 0.26], [0, 4.56, 0], [0.26, 0, 6.19]], "born_charges_e": [{"site": "Hg", "mean": 1.34, "tensor": [[0.55, 0, 0.39], [0, 0.43, 0], [0.44, 0, 3.04]]}, {"site": "Cd", "mean": 2.55, "tensor": [[2.41, 0, 0.1], [0, 2.47, 0], [-0.04, 0, 2.76]]}, {"site": "O", "mean": -1.94, "tensor": [[-1.48, 0, -0.25], [0, -1.45, 0], [-0.2, 0, -2.9]]}], "infrared_active_frequencies_cm-1": [84, 89, 176, 292, 298, 595], "permittivity_that_each_adds": [0.14, 0.08, 0.66, 0.94, 0.9, 0.79], "other_optical_frequencies_cm-1": [204, 234, 644], "highest_polar_longitudinal_frequency_cm-1": 701}, "ground_state": {"method": "r²SCAN", "program": "dft", "energy_above_hull_meV_per_atom": 0, "magnetic_order": "none"}, "notes_on_the_results": {"notes": ["Of the 3.52 that the ions add to the mean permittivity, 0.94 comes from the vibration at 292 cm⁻¹ (kinetic energy 87% O and 12% Cd), 0.90 from that at 298 cm⁻¹ (87% O and 12% Cd) and 0.79 from that at 595 cm⁻¹ (87% O and 13% Hg). The lowest vibration that adds 0.1 or more is at 84 cm⁻¹ (56% Cd and 40% Hg), and adds 0.14. The polar vibrations' mean frequency, weighted by what each adds and taken over inverse squares, is 216 cm⁻¹.", "The lowest optical vibration's kinetic energy is 56% Cd and 40% Hg, and the highest one's 100% O.", "The structure's symmetry forbids piezoelectricity."]}, "run_times": {"this_property": ["r²SCAN DFPT Γ-point phonons, permittivity and Born charges with their ground state (4 atoms, 324 k-points, 400-point k-mesh for the field's response in a reduced basis): 87 s on 16 vCPUs (AMD EPYC)."]}}